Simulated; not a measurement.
{"formula": "SbSeI", "space_group": "Pnma", "property": "Seebeck coefficient against doping and temperature", "of": {"carriers": "holes"}, "method": {"name": "Boltzmann equation at a constant relaxation time, on HSE06's bands with spin–orbit coupling, as our own script fitted them to its levels and r²SCAN's", "program": "The DFT code and BoltzTraP2 26.3.1", "known_error": "In our only tests with gaps over 1 eV in r²SCAN, on three oxides and TiCoSb, whose gaps reach 2.2 eV, it fell short of all 14 measured coefficients, typically by a third. Our checks add no k-points between the lines that a note describes, so a value can occasionally be off by several times what they show, above all where many bands cross near an edge, as in a supercell."}, "notes": ["Each mass is that of one parabolic band with as many holes and the same conductivity or Seebeck coefficient.", "The values without an axis are for grains of all orientations side by side.", "While one sign of carrier conducts, the coefficient depends on how the relaxation time changes with energy, and not on its length. The second set of values has scattering in proportion to the density of states, which in doped crystals missed measurements by more, nearly always falling short, and sometimes had the wrong sign.", "Doping only moves the Fermi level in the static crystal's bands, which is crude at 10²¹ per cm³. Phonon drag and polarons are left out, and whether the crystal can be so doped or so heated isn't calculated.", "The remaining notes are on the crystal's structure and ground state.", "The gap in r²SCAN+rVV10 is typically 20 to 30% too narrow, by our tests.", "With spin–orbit coupling a gap in r²SCAN+rVV10 is usually too narrow, so it needn't be nearer the real one than the gap without."], "caution": "Some of these results are doubtful; see the notes after them.", "structure": {"cell": {"a": 8.833, "b": 4.14, "c": 10.506}, "sites": [["Sb", "4c", 0.1151, 0.25, 0.1293], ["Se", "4c", 0.3355, 0.25, 0.4539], ["I", "4c", 0.0158, 0.25, 0.6744]], "relaxed_in": "r²SCAN+rVV10", "starting_structure": "a measured one from the Crystallography Open Database"}, "values": {"net_doping_per_cm3": [1e+18, 1e+19, 1e+20, 1e+21], "seebeck_coefficient_microvolt_per_K": {"300 K": [680, 482, 286, 107], "600 K": [750, 551, 353, 159], "900 K": [787, 589, 390, 194]}, "seebeck_coefficient_with_scattering_by_density_of_states_microvolt_per_K": {"300 K": [622, 424, 235, 94], "600 K": [726, 527, 331, 148], "900 K": [769, 572, 374, 182]}, "seebeck_coefficient_by_axis_microvolt_per_K": {"a": {"300 K": [699, 500, 301, 100], "600 K": [746, 547, 348, 149], "900 K": [781, 582, 384, 187]}, "b": {"300 K": [683, 485, 291, 118], "600 K": [759, 561, 363, 169], "900 K": [793, 595, 397, 199]}, "c": {"300 K": [666, 468, 274, 95], "600 K": [736, 538, 340, 147], "900 K": [779, 581, 383, 189]}}, "conductivity_over_relaxation_time_1e18_per_ohm_m_s": {"300 K": [0.02, 0.2, 2.0, 16], "600 K": [0.015, 0.15, 1.5, 14], "900 K": [0.013, 0.13, 1.3, 12]}, "conductivity_over_relaxation_time_by_axis_1e18_per_ohm_m_s": {"a": {"300 K": [0.0098, 0.098, 0.98, 8.7], "600 K": [0.0077, 0.077, 0.77, 6.8], "900 K": [0.0064, 0.064, 0.63, 5.7]}, "b": {"300 K": [0.029, 0.29, 2.9, 24], "600 K": [0.024, 0.24, 2.4, 22], "900 K": [0.021, 0.21, 2.1, 20]}, "c": {"300 K": [0.022, 0.21, 2.0, 15], "600 K": [0.015, 0.15, 1.4, 12], "900 K": [0.012, 0.12, 1.2, 10]}}, "undoped_seebeck_coefficient_microvolt_per_K": {"900 K": -610}, "undoped_seebeck_coefficient_with_scattering_by_density_of_states_microvolt_per_K": {"900 K": -969}, "undoped_seebeck_coefficient_by_axis_microvolt_per_K": {"a": {"900 K": null}, "b": {"900 K": -688}, "c": {"900 K": -540}}, "undoped_conductivity_over_relaxation_time_1e18_per_ohm_m_s": {"900 K": 0.00027}, "undoped_conductivity_over_relaxation_time_by_axis_1e18_per_ohm_m_s": {"a": {"900 K": 7.9e-05}, "b": {"900 K": 0.00051}, "c": {"900 K": 0.00021}}, "undoped_carriers_of_each_sign_per_cm3": {"900 K": 4300000000000000.0}, "fermi_level_below_the_valence_band_top_eV": {"300 K": [-0.14, -0.08, -0.02, 0.06], "600 K": [-0.34, -0.22, -0.1, 0.04], "900 K": [-0.56, -0.38, -0.2, 0.0]}, "conductivity_mass_in_electron_masses": {"300 K": [1.4, 1.4, 1.4, 1.8], "600 K": [1.8, 1.8, 1.9, 2.1], "900 K": [2.2, 2.2, 2.2, 2.4]}, "seebeck_mass_in_electron_masses": {"300 K": [4.2, 4.2, 4.2, 3.9], "600 K": [3.6, 3.6, 3.6, 3.3], "900 K": [3.2, 3.2, 3.2, 3.0]}, "highest_power_factor_over_relaxation_time_1e10_W_per_m_K2_s": {"300 K": 22, "600 K": 35, "900 K": 45}, "doping_at_that_power_factor_per_cm3": {"300 K": 4e+20, "600 K": 8e+20, "900 K": 1e+21}, "seebeck_coefficient_at_that_power_factor_microvolt_per_K": {"300 K": 173, "600 K": 181, "900 K": 194}, "gap_of_these_bands_eV": 1.81}, "ground_state": {"method": "r²SCAN+rVV10", "program": "dft", "energy_above_hull_meV_per_atom": 0, "magnetic_order": "none"}, "notes_on_the_results": {"notes": ["The bands are r²SCAN's, corrected by a fit to HSE06's own levels at 36 k-points. Near the edges the fit misses a point that is left out of it by about 3 meV, on average.", "The bands have a gap of 1.81 eV, against a gap of 1.49 eV in r²SCAN with spin–orbit coupling.", "Within 0.3 eV of their top, the valence bands have maxima at a point near k = (0, 0.2, 0) (2 valleys), at a point near k = (0, 0.01, 0.44) (2 valleys), at a point near k = (0.5, 0.12, 0) (2 valleys, 0.07 eV lower), at the zone-boundary point k = (0.5, 0, 0.5) (one valley, shared by 2 bands, 0.20 eV lower) and further off at other points. Here k is in the reciprocal axes of the conventional cell. Valleys with a barrier of under 15 meV between them count as one. Where two bands cross, the interpolation can make the crossing look like a valley.", "The sums count the calculated bands' states within 1.2 eV of the band edges, with BoltzTraP2's limit on the Fermi function's argument (fd._FD_XMAX) set to 60. For the second set, our script finds the mean squared velocity at each energy in bins of 0.005 meV, on up to eight randomly shifted k-meshes.", "BoltzTraP2 interpolated the bands from 985 k-points that symmetry leaves distinct, and misses further points near the edges by about 1 meV. The crystal's lattice planes lie up to 10.5 Å apart, so each k-point near a band edge was put on a line of 12 across the zone, at right angles to those planes. As a check, the sums were repeated with lines of half as many, and with a Fourier series that is smoother from one line to the next, each time with other random shifts. That changes the given tables of Seebeck coefficients and conductivities by 4% or less, with a coefficient's size taken as at least 86 μV/K and at most 500. Any that it changes by over 5%, or doesn't give, is null, as is an axis's coefficient wherever its conductivity is. So is any mass or power factor that rests on one, or itself changes by over 10%, or whose best doping isn't settled.", "The undoped values hang on the gap, and the coefficient above all on the assumption that electrons and holes have the same relaxation time. At 900 K they hold only for a perfect crystal, since a real one's defects can outnumber so few carriers. At 300 and 600 K so few carriers cross the gap that they aren't given.", "The highest power factor is sought among the dopings of 10¹⁷ to 10²¹ per cm³ that give the coefficient the carriers' own sign, and leave the Fermi level within 0.5 eV of the gap. At 900 K it is still rising at one of those limits."]}, "run_times": {"this_property": ["r²SCAN single point, 2 runs (12 atoms): 7 s (36 k-points) and 10 s (108 k-points) on 4 vCPUs (AMD EPYC).", "r²SCAN single point with band energies, 2 runs (12 atoms, 36 k-points): 11 s (bands at 68 k-points) and 27 s (bands at 49 k-points) on 16 vCPUs.", "r²SCAN single point with band energies, 2 runs (12 atoms, 36 k-points): 9 s (bands at 17 k-points) and 10 s (bands at 31 k-points) on 4 vCPUs (AMD EPYC).", "r²SCAN+SOC single point with band energies, 9 runs (12 atoms, 36 k-points): from 22 s (bands at 6 k-points) to 1.8 min (bands at 74 k-points) on 16 vCPUs (Intel Xeon), summing to 11 min.", "Gaussian-process model of a hybrid's correction to the bands, 3 runs: 3 s each on 4 vCPUs (Intel Xeon), summing to 9 s.", "HSE06+SOC single point with band energies, 3 runs (12 atoms, 8 k-points, light settings): from 2.3 min to 3.4 min (both of those: bands at 9 k-points) on 32 vCPUs (Intel Xeon), summing to 8.6 min.", "r²SCAN+SOC single point with band energies, 8 runs (12 atoms, 36 k-points): from 52 s to 2.2 min (both of those: bands at 73 k-points) on 16 vCPUs (Intel Xeon), summing to 13 min.", "BoltzTraP2, band interpolation and Boltzmann transport, 3 runs (12 atoms, 14 bands): from 27 s to 58 s (both of those: 985 irreducible k-points) on 4 vCPUs, summing to 2.1 min.", "BoltzTraP2, band interpolation and search for valleys (12 atoms, 14 bands, 409 irreducible k-points): 16 s on 4 vCPUs (Intel Xeon).", "Together these used 11 vCPU-hours."]}}